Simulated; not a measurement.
{"formula": "Hf6ZrAl", "space_group": "Amm2", "property": "electric field gradients and quadrupole couplings", "method": {"name": "r²SCAN", "program": "dft", "known_error": "In our tests on 74 crystals, 83 quadrupole couplings of various elements lay typically 10% from the measured ones, and within 25% four times in five, though small ones can be far off."}, "notes": ["The gradients are for atoms at rest. Vzz is the tensor's principal value of largest size. A coupling is the size of eQVzz/h, for the isotope's tabulated quadrupole moment Q (Stone, IAEA, INDC(NDS)-0833, 2021). A site's number counts its element's sites in the structure's order.", "Spin–orbit coupling is left out, which can move the gradients at and beside Hf. In our tests it moved some heavy elements' by next to nothing, and Bi's in Bi₂Se₃ by over half."], "caution": "Some of these results are doubtful; see the notes after them.", "structure": {"cell": {"a": 4.273, "b": 8.918, "c": 9.037}, "sites": [["Hf", "2a", 0, 0, 0], ["Hf", "2b", 0.5, 0, 0.2479], ["Hf", "4d", 0, 0.2441, 0.7501], ["Hf", "4e", 0.5, 0.2482, 0.0013], ["Zr", "2a", 0, 0, 0.5025], ["Al", "2b", 0.5, 0, 0.7518]], "relaxed_in": "r²SCAN", "starting_structure": "a calculated one from the Alexandria database"}, "values": {"sites": {"Hf1": {"Vzz_1e21_V_per_m2": 5.21, "asymmetry": 0.48, "isotope": "177Hf", "quadrupole_coupling_size_MHz": 424, "highest_NQR_line_MHz": 88.7}, "Hf2": {"Vzz_1e21_V_per_m2": 6.01, "asymmetry": 0.4, "isotope": "177Hf", "quadrupole_coupling_size_MHz": 490, "highest_NQR_line_MHz": 103}, "Hf3": {"Vzz_1e21_V_per_m2": -5.81, "asymmetry": 0.3, "isotope": "177Hf", "quadrupole_coupling_size_MHz": 474, "highest_NQR_line_MHz": 101}, "Hf4": {"Vzz_1e21_V_per_m2": 14.2, "asymmetry": 0.68, "isotope": "177Hf", "quadrupole_coupling_size_MHz": 1157, "highest_NQR_line_MHz": 236}, "Zr": {"Vzz_1e21_V_per_m2": -1.6, "asymmetry": 0.23, "isotope": "91Zr", "quadrupole_coupling_size_MHz": 6.81, "highest_NQR_line_MHz": 2.02}, "Al": {"Vzz_1e21_V_per_m2": -0.75, "asymmetry": 0.17, "Vzz_axis": "along a", "isotope": "27Al", "quadrupole_coupling_size_MHz": 2.65, "highest_NQR_line_MHz": 0.79}}}, "ground_state": {"method": "r²SCAN", "program": "dft", "energy_above_hull_meV_per_atom": 74, "magnetic_order": "none"}, "notes_on_the_results": {"notes": ["By Löwdin's projections, Al's p orbital along the axis of Vzz holds 0.91 electrons, and the two across it 0.87 each on average. These counts move charge from anions to cations, so they compare only between sites with like neighbours, and to about 0.03 electron. In our tests an imbalance of under 0.2 electron followed the gradient poorly.", "At Hf1, Hf2, Hf3, Hf4 and Zr, a coarser mesh of k-points may change the gradient by up to a quarter, or by 0.04 × 10²¹ V/m² where it is small."]}, "run_times": {"this_property": ["r²SCAN single point with electric field gradients, 2 runs (8 atoms): 23 s (1,100 k-points) and 83 s (2,352 k-points) on 16 vCPUs.", "r²SCAN single point (8 atoms, 512 k-points): 2.8 min on 4 vCPUs (Intel Xeon).", "Together these used 39 vCPU-minutes."]}}